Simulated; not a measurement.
{"material": "amorphous Zn₆₆In₁₇W₁₇ oxide", "family": "amorphous oxide semiconductors", "design": {"base": "Zn", "second": "In", "second_percent": 17, "third": "W", "third_percent": 17, "fourth": null, "fourth_percent": 0}, "nominal_atomic_percent": {"In": 7.01, "O": 58.76, "W": 7.01, "Zn": 27.22}, "method": "One cell of this glass, which learned potentials quenched from the melt and DFT then relaxed. One cell's values scatter about the glass's. Springs kept the hot anions from pairing. So fast a quench leaves more disorder than a real glass has, and the composition may really crystallise or unmix. VASP then calculated the cells in r²SCAN+rVV10 at one k-point, without spin. A cell counts as relaxed if no force is over 0.15 eV/Å. A learned potential proposes how the ions follow a strain or a field, and directions in which it slides are pinned. That can leave one cell's modulus a fifth too high. The moduli are Voigt's averages, an upper bound. Neighbours are counted within 1.32 times the cation's usual distance to its three nearest anions, and their means are over the cations. The mean bond length averages each kind of bond's median. The formation energy is from the elements' crystals and molecules, whose runs had their own cutoff and k-meshes, with no correction. The electrons' responses are plain r²SCAN's. ε∞ is from our DFT code, by perturbation theory on a 3×3×3 mesh, with the cells as VASP had relaxed them. The ions' part of κ is VASP's, with Born charges from a finite field at one k-point. The spectrum is VASP's, of independent electrons on a 3×3×3 mesh, with the empty bands raised by HSE06's shift. Tauc's line is fitted where α is 30,000 to 200,000 per cm, and no gap is given where it ends well below the cells' lowest transitions. The index is at 633 nm, from our DFT code's ε∞, with that spectrum's dispersion.", "check_against_measurements": {"summary": "Against measurements on dense films and bulk glasses of oxides and oxynitrides, this method's mean error, and its root-mean-square error in a change, were: density 1% low and 5% (45 cases); Young's modulus 18% low and 21% (29 cases); index 1% high and 3% (34 cases); dielectric constant κ 3% low and 37% (76 cases); Tauc gap 13% low and 23% (31 cases, and 1 with no value). Over amorphous materials of all sorts, they were 1% high and 2% for 50 bond lengths, and 1% high and 13% for 53 coordination numbers. No formation energy or thermal conductivity was compared. Those cases had ε∞ from VASP's finite field at one k-point, so the index and κ with our DFT code's ε∞ haven't been compared with measurements.", "properties": {"density": {"bar": "met", "least_change_taken_as_resolved": "12%"}, "Young's modulus": {"bar": "missed, with an error in a change of 21% (23% among films), against a bar of 11% and 64% for predicting no change", "least_change_taken_as_resolved": "26%"}, "refractive index": {"bar": "missed, with an error in a change of 4.1% among films, against a bar of 3.5% and 19% for predicting no change", "least_change_taken_as_resolved": "7%"}, "dielectric constant κ": {"bar": "missed, with an error in a change of 37% (45% among films), against a bar of 15% and 90% for predicting no change", "least_change_taken_as_resolved": "57%"}, "mean bond length": {"bar": "missed, with an error in a change of 2.7% among films, against a bar of 2% and 22% for predicting no change", "least_change_taken_as_resolved": "4%"}, "mean coordination number": {"bar": "missed, with an error in a change of 13% (15% among films), against a bar of 10% and 69% for predicting no change", "least_change_taken_as_resolved": "17%"}}}, "atoms_in_the_cell": {"In": 8, "O": 61, "W": 7, "Zn": 28}, "density_g_per_cm3": 6.492, "youngs_modulus_gpa": 106.988, "mean_coordination": 4.791, "mean_bond_length_angstrom": 2.005, "formation_energy_ev_per_atom": -1.819, "static_dielectric_constant": 16.413, "refractive_index": 2.133, "tauc_gap_ev": 3.313, "bulk_modulus_gpa": 108.818, "shear_modulus_gpa": 40.036, "electronic_dielectric_constant": 4.33, "hse06_gap_between_levels_at_gamma_ev": 3.252, "failures": [], "structure_from_the_learned_potential": {"cubic_cell_side_angstrom": 10.89, "positions_angstrom": {"In": [[9.737, 3.306, 10.857], [2.584, 7.162, 7.939], [10.4, 8.085, 7.415], [7.858, 10.087, 6.409], [2.073, 6.428, 2.724], [6.538, 8.208, 1.295], [5.375, 1.081, 0.84], [5.882, 1.505, 6.952]], "O": [[5.851, 10.177, 1.804], [8.926, 3.935, 1.887], [6.423, 8.585, 7.406], [0.497, 7.243, 1.501], [4.113, 8.599, 8.9], [8.095, 4.39, 9.943], [0.697, 1.151, 9.634], [0.687, 3.554, 1.06], [10.543, 8.371, 9.555], [6.538, 0.191, 5.157], [1.938, 9.816, 0.194], [2.75, 2.598, 3.563], [3.985, 0.06, 3.77], [10.593, 3.521, 8.934], [6.303, 6.257, 2.055], [4.628, 10.615, 7.105], [1.457, 9.145, 7.807], [0.893, 0.531, 2.279], [10.41, 9.474, 3.572], [0.971, 5.102, 3.944], [7.848, 8.838, 2.989], [10.874, 7.691, 5.29], [8.528, 0.88, 2.431], [8.896, 1.423, 10.436], [8.379, 8.269, 5.563], [2.43, 6.725, 9.929], [2.27, 3.597, 9.371], [10.548, 5.781, 10.403], [1.613, 10.651, 5.406], [0.737, 6.248, 7.467], [4.006, 5.867, 6.871], [7.909, 3.264, 4.68], [5.013, 2.955, 8.336], [3.188, 8.024, 5.984], [5.112, 8.343, 4.343], [6.603, 8.948, 10.156], [2.6, 1.276, 8.032], [8.917, 6.726, 7.891], [2.954, 5.121, 1.358], [5.944, 2.056, 2.602], [1.973, 3.507, 6.742], [9.632, 10.166, 7.576], [5.42, 5.373, 10.178], [3.392, 1.851, 0.549], [8.418, 7.101, 0.575], [8.14, 2.227, 7.16], [6.159, 2.686, 10.569], [9.275, 0.718, 5.242], [2.268, 8.481, 3.108], [10.626, 2.634, 4.263], [9.938, 9.287, 0.919], [4.929, 0.18, 9.795], [3.779, 5.872, 4.027], [9.884, 4.316, 6.228], [6.986, 0.124, 8.149], [6.693, 4.762, 7.684], [9.278, 6.493, 3.334], [5.085, 2.962, 5.636], [4.355, 7.908, 1.228], [6.26, 6.172, 5.49], [10.835, 1.921, 6.968]], "W": [[10.14, 7.469, 0.18], [6.392, 4.105, 9.441], [9.222, 8.159, 3.967], [9.303, 2.671, 5.766], [1.216, 2.53, 8.314], [4.545, 6.844, 5.261], [5.617, 9.594, 8.827]], "Zn": [[4.605, 2.051, 3.948], [4.105, 9.26, 2.672], [1.595, 8.745, 4.92], [0.888, 9.411, 1.902], [2.586, 3.234, 1.725], [8.022, 5.602, 1.968], [7.727, 2.677, 2.712], [2.16, 0.673, 3.736], [4.838, 10.041, 5.269], [1.674, 0.901, 0.515], [1.597, 3.376, 4.871], [3.824, 1.9, 9.493], [0.884, 10.009, 9.452], [10.867, 0.059, 6.291], [1.669, 5.098, 10.598], [2.708, 10.449, 7.099], [8.803, 0.9, 8.641], [0.288, 5.76, 5.647], [7.187, 6.753, 7.235], [6.981, 10.87, 3.26], [9.135, 0.056, 0.785], [10.032, 5.288, 8.396], [10.185, 0.707, 3.427], [4.695, 5.897, 1.084], [3.105, 8.319, 10.725], [3.865, 3.931, 7.012], [10.694, 4.014, 2.772], [6.562, 4.259, 5.76]]}}, "structure_relaxed_by_dft": {"cubic_cell_side_angstrom": 10.863, "positions_angstrom": {"In": [[9.713, 3.297, 10.833], [2.587, 7.15, 7.916], [10.37, 8.058, 7.411], [7.84, 10.062, 6.384], [2.084, 6.416, 2.707], [6.526, 8.176, 1.296], [5.37, 1.083, 0.837], [5.879, 1.51, 6.945]], "O": [[5.857, 10.152, 1.786], [8.909, 3.92, 1.882], [6.381, 8.566, 7.358], [0.496, 7.206, 1.499], [4.091, 8.572, 8.875], [8.086, 4.386, 9.912], [0.69, 1.14, 9.601], [0.683, 3.558, 1.058], [10.512, 8.366, 9.54], [6.513, 0.201, 5.144], [1.932, 9.787, 0.196], [2.744, 2.589, 3.558], [3.97, 0.054, 3.743], [10.551, 3.494, 8.914], [6.282, 6.227, 2.078], [4.621, 10.605, 7.089], [1.446, 9.124, 7.773], [0.871, 0.536, 2.261], [10.393, 9.454, 3.577], [0.986, 5.097, 3.941], [7.824, 8.809, 3.007], [10.85, 7.681, 5.282], [8.499, 0.873, 2.426], [8.866, 1.418, 10.422], [8.374, 8.23, 5.575], [2.393, 6.712, 9.9], [2.264, 3.596, 9.351], [10.5, 5.751, 10.375], [1.614, 10.644, 5.392], [0.741, 6.232, 7.455], [4.009, 5.867, 6.846], [7.888, 3.248, 4.66], [5.008, 2.951, 8.319], [3.199, 8.016, 5.968], [5.1, 8.326, 4.309], [6.596, 8.91, 10.127], [2.605, 1.285, 8.005], [8.884, 6.718, 7.905], [2.954, 5.098, 1.352], [5.915, 2.08, 2.58], [1.968, 3.52, 6.729], [9.606, 10.137, 7.565], [5.416, 5.415, 10.134], [3.381, 1.837, 0.558], [8.372, 7.076, 0.579], [8.12, 2.221, 7.151], [6.125, 2.715, 10.561], [9.246, 0.71, 5.235], [2.265, 8.46, 3.1], [10.605, 2.629, 4.266], [9.897, 9.242, 0.947], [4.924, 0.182, 9.774], [3.78, 5.844, 3.999], [9.838, 4.327, 6.226], [6.973, 0.111, 8.134], [6.68, 4.744, 7.65], [9.279, 6.452, 3.334], [5.071, 2.951, 5.621], [4.351, 7.88, 1.228], [6.271, 6.163, 5.456], [10.814, 1.926, 6.937]], "W": [[10.105, 7.436, 0.179], [6.373, 4.119, 9.413], [9.214, 8.122, 3.969], [9.28, 2.671, 5.749], [1.213, 2.527, 8.285], [4.552, 6.825, 5.233], [5.605, 9.568, 8.803]], "Zn": [[4.598, 2.043, 3.94], [4.088, 9.251, 2.641], [1.612, 8.731, 4.914], [0.881, 9.377, 1.903], [2.577, 3.218, 1.722], [8.0, 5.577, 1.957], [7.697, 2.669, 2.693], [2.144, 0.676, 3.715], [4.81, 10.013, 5.255], [1.663, 0.896, 0.506], [1.603, 3.372, 4.862], [3.819, 1.905, 9.479], [0.874, 9.989, 9.422], [10.844, 0.054, 6.283], [1.653, 5.077, 10.577], [2.708, 10.427, 7.088], [8.785, 0.887, 8.628], [0.294, 5.746, 5.637], [7.17, 6.743, 7.203], [6.975, 10.819, 3.262], [9.108, 0.039, 0.785], [9.985, 5.25, 8.359], [10.153, 0.695, 3.423], [4.693, 5.861, 1.088], [3.106, 8.294, 10.695], [3.867, 3.932, 6.992], [10.659, 4.031, 2.781], [6.549, 4.251, 5.723]]}}, "run_times": ["r²SCAN response to a field in our DFT code, 4 runs (97 to 104 atoms): 28 to 32 s each on one H100."]}